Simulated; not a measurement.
{"formula": "Ba6Pt2AgAu", "space_group": "R3", "property": "relaxed structure and formation energy", "method": {"name": "r²SCAN", "program": "our DFT code", "known_error": "On alloys and other crystals with few anions or none in our tests, it missed measured formation enthalpies by 0.05 eV per atom and volumes by 1.5% on average. Its competing phases and elements may have used any of our builds. Put on one zero, their energies agreed within 0.13 meV per atom in nine of ten, but about one magnetic run in fifty ended in another state."}, "notes": ["A learned potential took the relaxation's first steps, and DFT finished it. No distortion of lower symmetry was looked for, except any that an order of spins or orbitals brings, so the crystal may be unstable against one.", "The values with spin–orbit coupling rest on a further run, with no atom moved. All the others leave it out. In our tests on six compounds, our DFT code and VASP differed by 0.01 eV per atom on average in the coupling's effect on the formation energy.", "The hull is built from a list of measured and predicted phases of these elements, in the same method. Most of those were relaxed by a learned potential and then loosely by DFT, which in a few left the potential's cell as it was.", "In our tests the cohesive energies of 22 transition metals missed by 0.4 eV per atom on average, and a compound carries its elements' errors in proportion.", "The states at the Fermi level are averaged over about 0.1 eV.", "A label such as Ba1 counts that element's sites, in the structure's order.", "The formation energy is relative to bcc Ba, fcc Pt, fcc Ag and fcc Au.", "Our list of phases has no other structure of this formula, so none was compared."], "values": {"formation_energy_eV_per_atom": -0.593, "energy_above_hull_meV_per_atom": 52, "cohesive_energy_eV_per_atom": 3.58, "band_gap_eV": 0.0, "states_at_fermi_level_per_eV_per_atom": 0.44, "unenhanced_sommerfeld_coefficient_mJ_per_K2_per_mol_of_atoms": 1.05, "density_g_per_cm3": 5.99, "volume_Å3_per_atom": 42.1, "magnetic_order": "none", "formation_energy_with_spin_orbit_eV_per_atom": -0.56, "band_gap_with_spin_orbit_eV": 0.0, "states_at_fermi_level_with_spin_orbit_per_eV_per_atom": 0.45, "dimensions_of_bonding": 3, "is_polar": true, "nearest_neighbours_Å": {"Ba–Pt": 3.15, "Ba–Au": 3.3, "Ba–Ag": 3.36}, "neighbours": {"Ba1": "2 Pt at 3.16 and 3.18 Å, 1 Au at 3.30 Å and 1 Ag at 3.42 Å", "Ba2": "2 Pt at 3.15 and 3.19 Å, 1 Au at 3.31 Å and 1 Ag at 3.36 Å", "Pt1": "6 Ba (3 at 3.15 and 3 at 3.18 Å) [octahedron]", "Pt2": "6 Ba (3 at 3.16 and 3 at 3.19 Å) [octahedron, angles 86 to 92°]", "Ag": "6 Ba (3 at 3.36 and 3 at 3.42 Å) [octahedron, angles 81 to 102°]", "Au": "6 Ba (3 at 3.30 and 3 at 3.31 Å) [octahedron, angles 82 to 101°]"}, "lowest_mixture_of_other_formulas": [{"formula": "Ba2Pt", "space_group": "R-3m", "share_of_atoms": 0.6, "formation_energy_eV_per_atom": -0.723, "structure_is_from": "Alexandria"}, {"formula": "Ba2AgAu", "space_group": "Pmc2_1", "share_of_atoms": 0.4, "formation_energy_eV_per_atom": -0.529, "structure_is_from": "OQMD"}], "energy_above_that_mixture_meV_per_atom": 52}, "structure": {"cell": {"a": 8.095, "c": 22.253}, "sites": [["Ba", "9b", 0.0054, 0.3652, 0], ["Ba", "9b", 0.008, 0.6302, 0.5013], ["Pt", "3a", 0, 0, 0.248], ["Pt", "3a", 0, 0, 0.7457], ["Ag", "3a", 0, 0, 0.4356], ["Au", "3a", 0, 0, 0.9323]], "relaxed_in": "r²SCAN", "before_relaxation": {"source": "a calculated one from the Alexandria database", "space_group": "R3", "cell": {"a": 8.189, "c": 22.332}, "sites": [["Ba", "9b", 0.0057, 0.3654, 0], ["Ba", "9b", 0.0083, 0.6309, 0.5013], ["Pt", "3a", 0, 0, 0.248], ["Pt", "3a", 0, 0, 0.7458], ["Ag", "3a", 0, 0, 0.4358], ["Au", "3a", 0, 0, 0.9327]]}}, "notes_on_the_results": {"notes": ["No lower state came from starting with parallel spins."]}, "run_times": {"relaxation_and_ground_state": ["The learned potential PET-MAD, first guess at the structure, which DFT may not use (10 atoms): 11 s on 4 vCPUs (AMD EPYC).", "Our DFT code, r²SCAN single point, 2 runs (10 atoms): 20 s (98 k-points, light settings) and 25 s (25 k-points, spin-polarised) on 4 vCPUs (AMD EPYC).", "Our DFT code, r²SCAN single point, 2 runs (10 atoms, 98 k-points, spin-polarised, light settings): 13 to 15 s each on 16 vCPUs (AMD EPYC).", "Our DFT code, r²SCAN relaxation, 3 runs (10 atoms): from 11 s (4×4×4 k-mesh, 5 steps) to 23 s (6×6×6 k-mesh, 3 steps) on 16 vCPUs (AMD EPYC), summing to 50 s.", "Our DFT code, r²SCAN single point with band energies (10 atoms, 5×5×5 k-mesh, bands at 90 k-points): 19 s on 16 vCPUs (AMD EPYC).", "Our DFT code, r²SCAN single point with density of states (10 atoms, 4×4×4 k-mesh, 8×8×8 k-mesh for the density of states): 19 s on 16 vCPUs (AMD EPYC).", "Our DFT code, r²SCAN+SOC single point with density of states (10 atoms, 4×4×4 k-mesh, 8×8×8 k-mesh for the density of states): 47 s on 16 vCPUs (AMD EPYC).", "Together these used 47 vCPU-minutes."]}}